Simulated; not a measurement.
{"formula": "Sr3InRhO6", "space_group": "R-3c", "property": "point defect", "of": {"defect": "La on Sr's site"}, "method": {"name": "r²SCAN supercell at one k-point, searched from several starting structures in PBEsol, corrected for its size, and set against HSE06's band edges", "program": "VASP 6.6.1, with our DFT code for the band edges and the permittivity, and pydefect 0.10.1 for the correction"}, "notes": ["Charges from +1 to −1 were calculated, in a supercell of 66 atoms whose images lie 9.6 Å apart. There, at one mean-value k-point, away from Γ, VASP relaxed eleven defect structures with PBEsol, and then, with r²SCAN, the best at each charge that the defect held. A relaxation stops, often at its first step in the second functional, once it is predicted to gain under 4 meV more in the first or 8 meV in the second, and that gain is counted. One that runs out of steps may have up to 50 meV left. The size correction (after Kumagai and Oba) uses a static permittivity of 12.1 to 13.8 by axis.", "Only the nearest neighbours are listed, so longer bonds may be left out. In such a compound of Rh, HSE06's gap may be too wide as well as too narrow, and the levels' depths err with it. The edges' error also passes into the formation energies of charged states, and of those with a shallow or localised carrier.", "The remaining notes are on the crystal's structure and ground state.", "The gap of an oxide of Zn, Cd, In or tetravalent Sn in r²SCAN is often half the real one."], "structure": {"cell": {"a": 9.631, "c": 11.425}, "sites": [["Sr", "18e", 0.3694, 0, 0.25], ["In", "6a", 0, 0, 0.25], ["Rh", "6b", 0, 0, 0], ["O", "36f", 0.0206, 0.1748, 0.385]], "relaxed_in": "r²SCAN", "starting_structure": "a calculated one from the Materials Project"}, "values": {"host_band_gap_eV": 3.32, "stable_charges": [1, 0], "further_charges_may_be_stable": true, "transition_levels": [{"charges": "+1/0", "above_valence_band_eV": 2.43, "below_conduction_band_eV": 0.89, "kind": "electron localised at the defect"}], "formation_energy_with_fermi_level_at_valence_band_top_eV": {"+1": -1.16, "0": 1.27, "-1": 5.23}, "formation_energy_with_fermi_level_in_mid_gap_eV": 0.5, "growth_for_these_energies": {"favours_the_defect": "most", "chemical_potentials_from_elements_at_0_K_eV": {"La": -6.21, "Sr": -4.13}, "in_equilibrium_with": ["elemental Rh", "solid La₂O₃ from the Materials Project", "solid LaInO₃ from the Materials Project"]}, "unpaired_electrons": {"+1": 0, "0": 1}, "capture_of_a_carrier": {"charge_before": 0, "captures": "hole", "zero_phonon_line_eV": 2.43, "relaxation_energy_eV": 1.2, "mean_phonon_energy_meV": 54, "huang_rhys_factor": 22.5, "classical_barrier_to_nonradiative_capture_eV": 0.31, "emission_peak_if_radiative_eV": 1.22, "emission_width_at_300_K_eV": 0.68}}, "ground_state": {"method": "r²SCAN", "program": "our DFT code", "energy_above_hull_meV_per_atom": 0, "magnetic_order": "none"}, "notes_on_the_results": {"notes": ["Aligned by the mean electrostatic potential, HSE06's valence-band top lies 0.97 eV below r²SCAN's, and its conduction-band bottom 0.19 eV above r²SCAN's, whose gap is 2.16 eV with the supercell's settings. Unless it is said below, a deep level stays put while those edges move, so its depth changes by that edge's shift.", "At the level (+1/0) the electron is localised on a single Rh (one with 6 O neighbours). Its energy is taken from the orbital that it fills, in the distorted cell with that orbital empty, since r²SCAN would spread it out, and moves with the conduction-band bottom from r²SCAN to HSE06. It isn't known whether the defect can turn negative, since no starting structure put a second electron into the first one's distortion.", "At a charge of +1, it has 8 O at 2.44 to 2.63 Å, where Sr had 8 O at 2.51 to 2.69 Å. At a charge of 0 the defect has the localised electron. 63% of its orbital is on one Rh, with 24% in all on two O nearby. The Rh's 6 bonds to O, of 2.06 Å, lengthen by between 0.03 and 0.23 Å.", "At a charge of 0 the defect can capture a hole from the valence-band top, which frees 2.43 eV. The atoms then move, by 2.5 amu^½ Å in mass-weighted distance, and give 1.20 eV to phonons, so the emission peaks at 1.22 eV. Of that relaxation, 0.28 eV is the correction for the cell's size, mostly for the ions' polarisation beyond it. The motion and its forces are only those within the cell. By the forces that set off that motion, the phonons' mean energy is 54 meV, and so the Huang–Rhys factor is 22. That makes the band 0.60 eV wide at half its height in the cold, and 0.68 eV at 300 K. The two states' parabolas cross 0.31 eV up, which is the classical barrier to capture without light. Any error in HSE06's gap passes into these energies. Stiff modes rule the phonons' mean energy, so the Huang–Rhys factor is a lower bound. The hole is taken from its band's edge, though by this method it first traps itself in this crystal, by 0.43 eV, which would lower the zero-phonon line by as much. In our tests in GaN, this method's emission peaks were 0.15 to 0.9 eV too low.", "Where La has a partly filled d or f shell, its levels are less sure, since r²SCAN misplaces such a shell. At a charge of −1 the extra electrons spread widely from each of the search's usual starting structures that settled in PBEsol, whose conduction band lies too low. So four distorted starting structures were relaxed again at a k-point where that band lies 0.34 eV higher. The lowest structure that kept those electrons localised was relaxed in r²SCAN at the usual k-point, and kept them there too.", "By this method an electron also traps itself in the perfect crystal, by 0.55 eV, so no more than the rest of its depth binds it to the defect.", "O₂ is taken as no richer than at 1000 K and 1 bar, and all else is at 0 K. With the Fermi level less than 1.16 eV above the valence-band top its energy is below zero, so it would form until it had pushed the Fermi level back."], "on_the_method": {"known_error": "Twenty donors' levels were 0.15 eV from measured ones on average, but the seven deeper than 0.1 eV were 0.4 off and the worst 1.4; formation energies were 0.5 eV off for Schottky and Frenkel pairs, nearly all in halides, and a like calculation of neutral oxygen vacancies was 0.8 eV off."}}, "run_times": {"this_property": ["Our DFT code, r²SCAN single point (22 atoms, 32 k-points): 10 s on 4 vCPUs (AMD EPYC).", "Our DFT code, HSE06 single point (22 atoms, 32 k-points): 38 s on 16 vCPUs (AMD EPYC).", "Our DFT code, r²SCAN single point with band energies (22 atoms, 54 k-points, bands at 4 k-points): 15 s on 4 vCPUs (AMD EPYC).", "Our DFT code, r²SCAN DFPT Γ-point phonons, permittivity and Born charges with their ground state (22 atoms, 54 k-points, further k-points of its own for the field's response): 60 s on 16 vCPUs (AMD EPYC).", "pydefect, finite-size charge corrections, 16 runs: 2 to 3 s each on 4 vCPUs (AMD EPYC), summing to 36 s.", "Its runs, timed or not, include those on the perfect crystal, and any on an element, but not those behind its hull of competing phases."]}}